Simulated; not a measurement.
{"formula": "(C4N2S6F4)(AsF6)2", "space_group": "P-1", "property": "Bader charges", "method": {"name": "r²SCAN+rVV10, with Bader's analysis of the density", "program": "our DFT code", "known_error": "In our tests on over 100 crystals, our DFT code's and VASP's mean charges of an element differed by 0.01 e in the median, and by about 0.3 e at most, in perchlorates, where our DFT code's match a calculation with all the electrons."}, "notes": ["Sites are numbered by element in the order of the structure's list, and are given only where an element's atoms differ by 0.05 e or more.", "A Bader charge is not an oxidation state: in a salt it's usually smaller, and in an alloy it also counts how the atoms share the space.", "Our own script averages the atoms' charges, and gives any maximum of the density on a bond between two like atoms of a non-metal or metalloid to those atoms."], "caution": "The crystal's structure or ground state is in some doubt; see the notes after the results.", "structure": {"cell": {"a": 6.52, "b": 7.329, "c": 9.435, "alpha": 102.79, "beta": 97.33, "gamma": 106.64}, "sites": [["C", "2i", 0.0129, 0.311, 0.3229], ["C", "2i", 0.0536, 0.6147, 0.5317], ["As", "2i", 0.4517, 0.2077, 0.7716], ["N", "2i", 0.0733, 0.6625, 0.7974], ["S", "2i", -0.0001, 0.2682, 0.0492], ["S", "2i", 0.2132, 0.1981, 0.3336], ["S", "2i", 0.2527, 0.1634, 0.1197], ["F", "2i", -0.0141, 0.7002, 0.4313], ["F", "2i", 0.2097, 0.2222, 0.8298], ["F", "2i", 0.2713, 0.6556, 0.5523], ["F", "2i", 0.2963, 0.0518, 0.6026], ["F", "2i", 0.3094, 0.8142, 0.281], ["F", "2i", 0.4248, 1.0022, 0.8424], ["F", "2i", 0.3965, 0.6402, 0.0558], ["F", "2i", 0.4737, 0.4109, 0.7031]], "relaxed_in": "r²SCAN+rVV10", "starting_structure": "a measured one from the Crystallography Open Database"}, "values": {"mean_charges_e": {"C": 0.99, "As": 3.26, "N": -1.35, "S": 0.54, "F": -0.69}, "charges_of_unlike_sites_e": {"C1": 0.62, "C2": 1.35, "S1": 0.98, "S2": 0.4, "S3": 0.23, "F1": -0.65, "F2": -0.7, "F3": -0.66, "F4": -0.69, "F5": -0.7, "F6": -0.71, "F7": -0.7, "F8": -0.7}, "mean_basin_volumes_Å3": {"C": 5.6, "As": 5.0, "N": 15.4, "S": 20.2, "F": 14.3}}, "ground_state": {"method": "r²SCAN+rVV10", "program": "our DFT code", "energy_above_hull_meV_per_atom": 122, "magnetic_order": "none"}, "notes_on_the_results": {"notes": ["The remaining notes are on the crystal's structure and ground state.", "Its volume ends 6% smaller than in the measured structure from which it began. The calculation leaves out thermal and zero-point expansion.", "In our tests on crystals of molecules, so narrow a gap in r²SCAN+rVV10 was typically 25 to 40% narrower than HSE06's, which may itself be too narrow."]}, "run_times": {"this_property": ["Our DFT code, r²SCAN+rVV10 single point with Bader charges (30 atoms, 120 k-points): 37 s on 16 vCPUs (Intel Xeon)."]}}